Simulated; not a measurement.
{"step": "BHI2* → BI2* + H*", "face": "Cu(111)", "about": "Part of a network of reactions for the thermal atomic layer deposition of Cu on itself. The slab was cut from the crystal at rev-vdW-DF2's lattice (a = 3.608 Å), and is 6.2 Å thick, with its lowest 50% of atoms held. In rev-vdW-DF2's tests of this slab with Cl, CO and an adatom, a finer k-mesh than the energies' moved an energy of adsorption by up to 0.02 eV (1.4%), a wider cell (where the site was the same) by 0.03 eV (2.2%), and more held layers by 0.04 eV (3.0%), where the percentages are of those energies' mean size.", "method": "Plane-wave PAW DFT in our DFT code. rev-vdW-DF2 made the structures and vibrations, from starts that learned potentials proposed, and r²SCAN+rVV10, optB88-vdW and RPBE are single points on those structures. optB88-vdW is close kin to rev-vdW-DF2, so their agreement shows little, and RPBE has no dispersion, so it binds large fragments too weakly. A star marks what is adsorbed. Each fragment is alone in its cell on a clean face, where a film that grows is crowded and rough. Energies are electronic, with no zero-point energy unless they say so. The slab is Cu64, with its lowest 32 atoms held, in a cell of 0.90 nm² by 22.5 Å, with a dipole correction. Its k-mesh is 2×2 shifted for structures and 4×4 shifted for energies, which are extrapolated from a Gaussian smearing of 0.2 eV. Each energy had a search for lower electronic states. rev-vdW-DF2's also tested for a magnet, and the other methods have spin only where it found one. Wavenumbers are with the slab held still, so by the reduced mass the stretch of a bond to one of its atoms is too low, by up to about half where that atom is much the lighter. Reactants and products are each at their lowest found, and apart, from runs that aren't among those timed here. Free molecules and solids were relaxed in rev-vdW-DF2 too, in cells and meshes of their own, and each method has one cutoff for them and the slab. Atoms count as bonded within 1.22 times the sum of their covalent radii plus 0.1 Å, and hollows of different stacking aren't told apart.", "search": "The learned potential PET-MAD began 36 scans and 80 guesses with the bonds half made, and refined the lowest. Another learned potential climbed from 32 copies of the lowest tops. DFT tried 2 of the lowest paths, and a lower one may exist. Moves between sites and conformers are taken to be faster than the step. One calculator jumped between all these structures, which is the likely cause of any warning on its trajectory's energy.", "known_errors": ["Against 15 barriers of small molecules on Ru, Rh, Ir and NiAl, derived from measurements (three are those of functionals that match molecular beams, one of them RPBE), the mean absolute error was 0.41 eV (46% of the mean size) in rev-vdW-DF2, 0.50 (55%) in r²SCAN+rVV10, 0.35 (39%) in optB88-vdW and 0.16 (18%) in RPBE. On average rev-vdW-DF2 put the 7 from the gas 0.56 eV (77%) too low, the 5 splittings on the surface 0.29 eV (31%) too low and the 3 recombinations 0.28 eV (22%) too high. In rev-vdW-DF2, 29 differences between them of over 0.2 eV (0.87 on average) were 58% off, and 86% had the right sign. So rev-vdW-DF2 missed our pass mark (0.2 eV and 25%, with differences under 50% off and 85% right in sign). RPBE met it. Trends between faces are barely tested. No measured case had a halogen, a precursor or a large ligand, or was on Mo or a silicide.", "A random 162 steps were searched again on PET-MAD alone, about three times as hard and from another seed. In rev-vdW-DF2 its top was over 0.1 eV lower (about 14% of a typical barrier) in 24, and that much higher in 11. Only 10 of the lower ones were converged saddles that lead to the products, and those were at most 0.5 eV lower.", "As a test of the program alone, VASP made r²SCAN+rVV10 single points on the same structures for 1099 steps of smaller fragments without spin. Its barriers differed from our DFT code's by a mean 0.004 eV (0.6% of their mean size), and by at most 0.03."], "outcome": "On the lowest proposed path DFT couldn't converge this step's saddle, so the barrier is only an estimate, which may be too high or too low. The top is no stationary point: DFT relaxed it with its reacting coordinates held where PET-MAD's path was highest, and with springs on any other bond within the adsorbate that was about to part. ", "reaction_energy_eV": {"rev-vdW-DF2": -0.57, "r²SCAN+rVV10": -0.85, "optB88-vdW": -0.42, "RPBE": -0.41, "range": "0.44 eV, 78% of their mean size (0.43 eV without RPBE)", "signs": "agree"}, "in_rev-vdW-DF2": {"apart": {"BHI2*": "I to 1 Cu (×2)", "H*": "H to 3 Cu", "BI2*": "I to 1 Cu (×2); B to 3 Cu"}, "at_the_top": {"bonds_to_the_slab_Å": {"I1–Cu(s)": [2.7, 2.8, 3.01], "B2–Cu(s)": [2.03, 2.09, 2.1], "H3–Cu(s)": [1.61], "I4–Cu(s)": [2.88]}, "own_bonds_Å": {"I1–B2": 2.62, "B2–I4": 2.22}, "bader_charge_e": -0.37, "bader_charges_e": {"I1": -0.18, "B2": 0.13, "H3": -0.17, "I4": -0.16}, "work_function_eV": {"clean": 5.02, "with_it": 4.63}, "d_band_centre_of_the_bonded_atoms_when_clean_eV": -2.44, "largest_move_of_a_slab_atom_Å": 0.3, "wavenumbers_cm-1": "785i 38i 23 33 62 91 98 268 370 543 603 1442", "structure_Å": "I1 0.00 0.00 2.38; B2 -2.31 -0.87 1.49; H3 -2.28 -2.70 1.90; I4 -3.77 0.13 2.83; Cu(s) -1.12 -0.33 -0.06; Cu(s) 1.47 -0.39 0.03; Cu(s) 0.20 1.86 0.02; Cu(s) -2.37 -2.57 0.29; Cu(s) -3.68 -0.34 -0.01"}}, "notes": ["In RPBE the reactant lies above the free molecule at this structure, so that method's rates here mean little.", "No barrier was sought between the gas and its adsorbed state.", "In rev-vdW-DF2, r²SCAN+rVV10 the top lies below the reactants or the products, so the barrier is only the rise to the higher of those."], "run_times": ["a search for a fragment's poses with the learned potential PET-MAD (68 atoms): 1,167 s on 16 vCPUs (Intel Xeon).", "a search for a step's saddles with the learned potential PET-MAD (68 atoms): 2,162 s on 16 vCPUs (Intel Xeon).", "rev-vdW-DF2 search for a saddle and its ends in our DFT code, with the learned potential PET-MAD choosing the steps (68 atoms): 5,229 s on 16 vCPUs (Intel Xeon).", "rev-vdW-DF2 relaxation of a slab in our DFT code (64 atoms): 33 s on 16 vCPUs (AMD EPYC).", "rev-vdW-DF2 single point on a slab in our DFT code, with a search for lower electronic states, 3 runs (64 to 68 atoms): 61 to 454 s each on 16 vCPUs (AMD EPYC, Intel Xeon).", "r²SCAN+rVV10 single point on a slab in our DFT code, with a search for lower electronic states, 2 runs (64 to 68 atoms): 156 to 317 s each on 16 vCPUs (AMD EPYC).", "optB88-vdW single point on a slab in our DFT code, with a search for lower electronic states, 2 runs (64 to 68 atoms): 51 s each on 16 vCPUs (AMD EPYC).", "RPBE single point on a slab in our DFT code, with a search for lower electronic states, 2 runs (64 to 68 atoms): 42 to 67 s each on 16 vCPUs (AMD EPYC, Intel Xeon).", "searches for saddles and their ends with a learned potential, and not DFT (68 atoms): 26 s on one shared H100.", "rev-vdW-DF2 force constants of an adsorbate by finite differences in our DFT code (68 atoms): 261 s on 16 vCPUs (AMD EPYC)."]}